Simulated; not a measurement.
{"material": "amorphous Ti₇₄Nb₂₀Ta₆ oxide", "nominal_atomic_percent": {"Nb": 6.39, "O": 68.05, "Ta": 1.92, "Ti": 23.64}, "how_its_cells_were_made": "The learned potential PET-MAD-S 1.6 cooled 6 melts of about 98 atoms (starting temperature 2700 to 3400 K) at 59 to 74 K/ps, with its pressure corrected to DFT's, to 45% of their starting temperature, and then to 300 K in a few ps. VASP, in r²SCAN+rVV10 without spin, then relaxed each glass's atoms and volume at 0 K. Springs kept the hot anions from pairing. So fast a quench leaves more disorder than a real glass has, and the composition may really crystallise or unmix.", "cells": 6, "density": {"method": "The volume that VASP's r²SCAN+rVV10 gave after the learned potential's quench.", "known_error": "It was 4% from the measured density (root mean square) in 45 oxide glasses and dense films.", "g_per_cm3": 4.43}, "thermal_conductivity": {"method": "Calculated by the harmonic theory of Allen and Feldman, in r²SCAN+rVV10 without spin, by our plane-wave PAW DFT code. That relaxed each cell's atoms again at its volume, to 0.003 eV/Å, and found its force constants by perturbation theory, at 500 eV and Γ. They were interpolated to 4×4×4 wavevectors, with the long-ranged forces of the Born charges. A mode's diffusivity sums its couplings to the others by the heat flux, and we gave that sum's delta function a Gaussian's standard deviation of 1.2 meV, which is four spacings of the lower half of the modes. The modes have Bose–Einstein statistics, and the structure is frozen at every temperature. Anharmonicity, the long free paths of sound waves, any electrons' heat and a film's interfaces are left out.", "known_error": "It usually reads low, and it failed its check on films. For about 55 bulk oxide glasses at room temperature, it gave a median 0.8 of the measured value, and 0.65 to 1.1 for eight in ten. About a quarter of those were measured as diffusivities, which we multiplied by our own heat capacities. For 19 oxide and nitride films the median was 0.8 too, but that range was 0.5 to 1.6, and it predicted the changes between one laboratory's films no better than assuming none. In–Zn and In–Ga–Zn oxides read 0.45 to 0.75, and no oxide of Hf or Zr could be checked. Other temperatures are nearly unchecked, and the cold values can be much lower still, as Si₃N₄'s was at 100 K.", "numerical_tests": "In tests on three to fourteen oxide cells each, other k-points, a higher cutoff or HSE06 moved the value at 300 K by under 2%. Twice the atoms moved Al₂O₃'s by 2%, and SiO₂'s by −1 ± 8%. VASP's force constants, with our own sum, agreed within 3% in two cells.", "cautions": ["Some of these results are doubtful; see the notes after them."], "at_300_k_w_per_m_k": 1.09, "its_standard_error_over_the_cells": 0.01, "by_cell_at_300_k_w_per_m_k": {"1": 1.07, "2": 1.05, "3": 1.08, "4": 1.16, "5": 1.09, "6": 1.08}, "thermal_diffusivity_at_300_k_mm2_per_s": 0.425, "by_temperature_w_per_m_k": {"100 K": 0.485, "150 K": 0.714, "200 K": 0.881, "250 K": 1.0, "300 K": 1.09, "400 K": 1.2, "500 K": 1.26, "600 K": 1.3}, "notes_on_the_results": {"cautions": ["In cell 2, some interpolated modes away from Γ are imaginary, and are left out."]}}, "minimum_thermal_conductivity": {"method": "Cahill and Pohl's formula, for comparison, with the speeds of sound from Voigt's averages of VASP's r²SCAN+rVV10 elastic constants. For those a learned potential proposed how the ions follow a strain.", "known_error": "For about 75 oxides and nitrides, the value at 300 K was a median 1.0 times the measured one, and 0.7 to 1.6 for eight in ten. Such cells' Young's moduli average about a fifth under the measured ones, so the speeds are probably a tenth low.", "longitudinal_and_transverse_speeds_km_per_s": [5.95, 3.21], "at_300_k_w_per_m_k": 1.1, "at_high_temperature_w_per_m_k": 1.3}, "thermodynamics": {"method": "Our harmonic sums over the same r²SCAN+rVV10 modes of our DFT code, at constant volume.", "known_error": "They weren't checked against measurements. They leave out anharmonicity, expansion, the glass transition and the configurational entropy.", "heat_capacity_j_per_g_k": {"100 K": 0.214, "150 K": 0.343, "200 K": 0.445, "250 K": 0.522, "300 K": 0.578, "400 K": 0.652, "500 K": 0.695, "600 K": 0.721}, "vibrational_entropy_at_300_k_j_per_k_and_mole_of_atoms": 17.7, "zero_point_energy_mev_per_atom": 73.7}, "vibrations": {"method": "Our sums over the same harmonic r²SCAN+rVV10 modes and Allen–Feldman diffusivities of our DFT code, with the cells pooled. A participation ratio is 1 where all atoms share a mode's energy equally.", "known_error": "They weren't checked against measurements. In four cells of various glasses, VASP's wavenumbers agreed within about 5 cm⁻¹ (root mean square). So small a cell describes the lowest band poorly, and overstates a localised mode's participation ratio.", "columns": ["per cent of the modes", "their mean diffusivity in mm²/s", "per cent of the conductivity at 300 K", "their mean participation ratio at Γ", "per cent of the infrared intensity at Γ, by the Born charges of every cell"], "by_wavenumber_per_cm": {"0 to 50": [1.1, 1.126, 3.9, 0.14, 0.1], "50 to 100": [4.9, 0.617, 9.7, 0.29, 1.0], "100 to 150": [7.2, 0.529, 11.9, 0.39, 1.9], "150 to 200": [8.3, 0.477, 12.0, 0.45, 4.0], "200 to 250": [9.0, 0.453, 11.9, 0.46, 6.3], "250 to 300": [9.2, 0.43, 11.1, 0.46, 9.9], "300 to 350": [8.2, 0.405, 8.8, 0.47, 10.0], "350 to 400": [7.7, 0.372, 7.0, 0.44, 9.1], "400 to 450": [7.3, 0.338, 5.7, 0.43, 8.6], "450 to 500": [7.0, 0.309, 4.6, 0.4, 9.8], "500 to 550": [6.2, 0.301, 3.6, 0.37, 9.0], "550 to 600": [5.2, 0.291, 2.7, 0.34, 8.8], "600 to 650": [4.6, 0.282, 2.1, 0.32, 6.9], "650 to 700": [3.1, 0.242, 1.1, 0.26, 4.9], "700 to 750": [1.8, 0.341, 0.8, 0.3, 2.1], "750 to 800": [2.3, 0.414, 1.1, 0.3, 2.1], "800 to 850": [2.4, 0.392, 0.9, 0.25, 2.1], "850 to 900": [2.0, 0.336, 0.6, 0.18, 1.6], "900 to 950": [1.6, 0.333, 0.4, 0.14, 1.4], "950 to 1000": [0.8, 0.166, 0.1, 0.07, 0.6]}}, "dielectric_response": {"method": "Perturbation theory in r²SCAN+rVV10 by our DFT code, on a shifted 2×2×2 mesh, with the ions' part from the harmonic modes at Γ. One soft mode can dominate that part in a cell, so these are medians over every cell.", "known_error": "These weren't themselves checked against measurements. In 356 oxide cells both constants were a median 2% above those of a method in VASP, whose static constant erred by about 25% against measured oxides. That one was 1.6 to 1.8 times too high for five of nine films with much La or Zr, and only 0.4 to 0.6 of the four highest measured constants, those of Nb₂O₅, SrTa₂O₆, LaLuO₃ and a bismuth borate.", "electronic_dielectric_constant": 5.45, "static_dielectric_constant": 33.9, "mean_born_charges_e": {"Nb": 6.34, "O": -2.7, "Ta": 6.39, "Ti": 5.5}}, "run_times": ["r²SCAN+rVV10 relaxation, perturbation theory with a field and Allen–Feldman sums in our DFT code, 6 runs (97 to 100 atoms): 474 to 622 s each on 16 vCPUs (AMD EPYC)."]}